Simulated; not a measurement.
{"formula": "Sr3AlP3", "space_group": "Cmce", "property": "point defect", "of": {"defect": "Fe on Al's site"}, "method": {"name": "r²SCAN+rVV10 supercell at one k-point, searched from several starting structures in PBEsol, corrected for its size, and set against HSE06's band edges", "program": "VASP 6.6.1, with our DFT code for the band edges and the permittivity, and pydefect 0.10.1 for the correction", "known_error": "Twenty-nine levels of Ti to Cu, nearly all in tetrahedral semiconductors, were 0.2 eV from measured ones on average, but both in gaps of over 3.5 eV were 0.8 too high; formation energies were 0.5 eV off for Schottky and Frenkel pairs, nearly all in halides, and a like calculation of neutral oxygen vacancies was 0.8 eV off."}, "notes": ["Charges from +3 to −3 were calculated, in a supercell of 56 atoms whose images lie 9.9 Å apart. There, at one mean-value k-point, away from Γ, VASP relaxed 35 defect structures with PBEsol, and then, with r²SCAN+rVV10, the best at each charge that the defect held. A relaxation stops, often at its first step in the second functional, once it is predicted to gain under 4 meV more in the first or 8 meV in the second, and that gain is counted. One that runs out of steps may have up to 50 meV left. The size correction (after Kumagai and Oba) uses a static permittivity of 14.5 to 16.3 by axis.", "The remaining notes are on the crystal's structure and ground state.", "The gap in r²SCAN+rVV10 is typically 20 to 30% too narrow, by our tests."], "caution": "Some of these results are doubtful; see the notes after them.", "values": {"host_band_gap_eV": 1.79, "stable_charges": [2, 1, 0, -1], "transition_levels": [{"charges": "+2/+1", "above_valence_band_eV": 0.0, "below_conduction_band_eV": 1.79}, {"charges": "+1/0", "above_valence_band_eV": 0.36, "below_conduction_band_eV": 1.44}, {"charges": "0/-1", "above_valence_band_eV": 1.42, "below_conduction_band_eV": 0.38}], "formation_energy_with_fermi_level_at_valence_band_top_eV": {"+3": 0.3, "+2": 0.02, "+1": 0.02, "0": 0.38, "-1": 1.79, "-2": 4.04}, "formation_energy_with_fermi_level_in_mid_gap_eV": 0.38, "growth_for_these_energies": {"favours_the_defect": "most", "chemical_potentials_from_elements_at_0_K_eV": {"Fe": 0.0, "Al": -1.0}, "in_equilibrium_with": ["solid Sr₅P₄ (structure by analogy)", "solid SrFe₂P₂ from the Materials Project"]}, "unpaired_electrons": {"+2": 3, "+1": 4, "0": 5, "-1": 4}, "capture_of_a_carrier": {"charge_before": -1, "captures": "hole", "zero_phonon_line_eV": 1.42, "relaxation_energy_eV": 0.35, "mean_phonon_energy_meV": 31, "huang_rhys_factor": 11.2, "classical_barrier_to_nonradiative_capture_eV": 0.81, "emission_peak_if_radiative_eV": 1.07, "emission_width_at_300_K_eV": 0.34}}, "structure": {"cell": {"a": 18.642, "b": 6.435, "c": 12.372}, "sites": [["Sr", "8f", 0, 0.1688, 0.1529], ["Sr", "16g", 0.1772, 0.1848, 0.8684], ["Al", "8d", 0.4159, 0, 0], ["P", "8f", 0, 0.2075, 0.4003], ["P", "16g", 0.1576, 0.2004, 0.6189]], "relaxed_in": "r²SCAN+rVV10", "starting_structure": "a calculated one from the Alexandria database"}, "ground_state": {"method": "r²SCAN+rVV10", "program": "our DFT code", "energy_above_hull_meV_per_atom": 0, "magnetic_order": "none"}, "notes_on_the_results": {"notes": ["Aligned by the mean electrostatic potential, HSE06's valence-band top lies 0.29 eV below r²SCAN+rVV10's, and its conduction-band bottom 0.12 eV above r²SCAN+rVV10's, whose gap is 1.39 eV with the supercell's settings. Unless it is said below, a deep level stays put while those edges move, so its depth changes by that edge's shift.", "At a charge of −1, with four unpaired electrons and 92% of the atoms' spin on one Fe, it has 4 P at 2.39 to 2.49 Å, where Al had 4 P at 2.39 Å. At a charge of 0, with five unpaired electrons and 85% of the atoms' spin on one Fe, it has 4 P at 2.37 Å, where Al had 4 P at 2.39 Å. At a charge of +1, with four unpaired electrons and 90% of the atoms' spin on one Fe, it has 4 P at 2.29 to 2.33 Å, where Al had 4 P at 2.39 Å. At a charge of +2, with three unpaired electrons and 91% of the atoms' spin on one Fe, it has 4 P at 2.22 to 2.30 Å, where Al had 4 P at 2.39 Å.", "At a charge of −1 the defect can capture a hole from the valence-band top, which frees 1.42 eV. The atoms then move, by 1.9 amu^½ Å in mass-weighted distance, and give 0.35 eV to phonons, so the emission peaks at 1.07 eV. Of that relaxation, 0.14 eV is the correction for the cell's size, mostly for the ions' polarisation beyond it. The motion and its forces are only those within the cell. By the forces that set off that motion, the phonons' mean energy is 31 meV, and so the Huang–Rhys factor is 11. That makes the band 0.25 eV wide at half its height in the cold, and 0.34 eV at 300 K. The two states' parabolas cross 0.81 eV up, which is the classical barrier to capture without light. Any error in HSE06's gap passes into these energies. Stiff modes rule the phonons' mean energy, so the Huang–Rhys factor is a lower bound. This isn't the light of a transition within Fe's own d or f shells, which wasn't calculated. In our tests in GaN, this method's emission peaks were 0.15 to 0.9 eV too low.", "Where Fe has a partly filled d or f shell, its levels are less sure, since r²SCAN misplaces such a shell. That near the valence-band top, and at so high a charge, (+2/+1) may not lie in the gap at all, given the error of the correction for the cell's size.", "With the Fermi level at the valence-band top, the formation energy is 8.19 eV at a charge of −3. By these runs that charge is never stable, and in a larger cell the defect may not keep it.", "At a charge of +3, where it isn't stable, the last carriers may be the band's own, which only so small a cell holds near the defect. The level (+2/+1) lies inside r²SCAN's own valence band, and would leave the gap if it moved with that edge to HSE06's. Only the nearest neighbours are listed, so longer bonds may be left out.", "The remaining notes are on the crystal's structure and ground state.", "Learned potentials relaxed some other structures of this formula and put them higher, and DFT didn't calculate them, so one may still be lower."]}, "run_times": {"this_property": ["Our DFT code, r²SCAN single point (28 atoms, 12 k-points): 15 s on 4 vCPUs (AMD EPYC).", "Our DFT code, r²SCAN single point (28 atoms, 48 k-points): 19 s on 16 vCPUs (AMD EPYC).", "Our DFT code, r²SCAN single point with band energies (28 atoms, 12 k-points, bands at 31 k-points): 17 s on 16 vCPUs (AMD EPYC).", "Our DFT code, r²SCAN single point with band energies (28 atoms, 12 k-points, bands at 4 k-points): 19 s on 4 vCPUs (AMD EPYC).", "Our DFT code, HSE06 single point (28 atoms, 12 k-points): 90 s on 32 vCPUs (AMD EPYC).", "Our DFT code, r²SCAN single point with band energies (28 atoms, 45 k-points, bands at 4 k-points): 10 s on 16 vCPUs (AMD EPYC).", "Our DFT code, r²SCAN DFPT Γ-point phonons, permittivity and Born charges with their ground state (28 atoms, 45 k-points, further k-points of its own for the field's response): 3.6 min on 16 vCPUs (AMD EPYC).", "pydefect, finite-size charge corrections, 40 runs: 2 to 4 s each on 4 vCPUs (AMD EPYC), summing to 2.0 min.", "Its runs, timed or not, include those on the perfect crystal, and any on an element, but not those behind its hull of competing phases."]}}